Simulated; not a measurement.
{"formula": "FeNi3", "space_group": "Pmmn", "property": "magnetic ground state among collinear orders", "method": {"name": "r²SCAN", "program": "dft", "known_error": "On metals of V to Ni other than oxides and halides in our tests, it told rightly whether a magnet has a net moment or is an antiferromagnet in 82 of 96, made strong magnets' net moments 14% too large on average, and gave moments to 13 of 22 that have no magnetic order. Its competing phases and elements may have used one too. Put on one zero, their energies agreed within 0.13 meV per atom in nine of ten, but about one magnetic run in fifty ended in another state."}, "notes": ["The moments are spins alone, and a site's is that within a sphere whose radius is about 0.4 of its atom's shortest bond.", "A label such as Ni1 counts that element's sites, in the structure's order.", "Moments that are too large can reverse the polarisation's sign, as they do in iron.", "r²SCAN puts the magnetic metals Cr, Fe and Co too low in energy beside many of their compounds, so one that has been made can seem unstable, most of all where that element is among its competing phases.", "In our tests r²SCAN made most magnetic metals' net moments too large, a few by over half. A weak moment can be several times too large, and even a large one may not be real."], "caution": "Some of these results are doubtful; see the notes after them.", "structure": {"origin_choice": 2, "cell": {"a": 4.033, "b": 4.986, "c": 4.31}, "sites": [["Fe", "2a", 0.25, 0.25, 0.1676], ["Ni", "2b", 0.25, 0.75, 0.1732], ["Ni", "4e", 0.25, 0.0033, 0.668]], "relaxed_in": "r²SCAN", "starting_structure": "a calculated one from the Alexandria database"}, "values": {"magnetic_order": "ferromagnetic", "kind_of_order_is_decided_in_this_method": true, "net_moment_μB_per_formula_unit": 5.12, "magnetisation_T": 1.38, "site_moments_μB": {"Fe": 3.11, "Ni1": 0.78, "Ni2": 0.78}, "spin_polarisation_at_fermi_level_percent": -61, "list_of_orders": [{"order": "parallel spins", "energy_meV_per_magnetic_atom": 0}, {"order": "spins opposed in 1/4 of the Fe–Fe pairs at 3.52 Å, half at 4.03 Å and 1/6 at 4.30 Å", "energy_meV_per_magnetic_atom": 68}, {"order": "spins opposed in none of the Fe–Fe pairs at 3.52 Å, none at 4.03 Å and all at 4.30 Å", "energy_meV_per_magnetic_atom": 83}, {"order": "spins opposed in half of the Fe–Fe pairs at 3.52 Å, none at 4.03 Å and 1/3 at 4.30 Å", "energy_meV_per_magnetic_atom": 83}, {"order": "spins opposed in all of the Fe–Fe pairs at 3.52 Å, none at 4.03 Å and 1/3 at 4.30 Å", "energy_meV_per_magnetic_atom": 101}]}, "measured": ["Measured on Ni3Fe (Pm-3m): ordered moment 2.97 μB (for Fe, neutron diffraction).", "Measured on Ni3Fe (Cu3Au type, Pm-3m): ordered moment 2.97 μB (for Fe, ordered, neutron diffraction).", "Measured on Ni3Fe (phase not stated): ordered moment 2.97 μB (for Fe, ordered alloy, order about 0.9 assumed, neutron diffraction).", "Measured on Ni3Fe (Pm-3m): saturation magnetisation 1.265 T (300 K).", "Measured on FeNi3 (Cu3Au (L1_2) type, ordered, Pm-3m): saturation magnetisation 1.265 T (298 K).", "Measured on Ni3Fe (fcc): saturation magnetisation 1.265 T (300 K).", "Measured on Fe0.25Ni0.75 (Pm-3m): saturation moment per atom 1.22 μB (single crystal, 300 K, atomically ordered, volume magnetization)."], "ground_state": {"method": "r²SCAN", "program": "dft", "energy_above_hull_meV_per_atom": 37}, "notes_on_the_results": {"notes": ["By their coarse meshes of k-points, the list's energies can be several meV off.", "The polarisation is averaged over about 0.1 eV, and is negative since it favours the minority spin.", "The crystal lies 37 meV per atom above another structure of this formula, a measured one (COD 9013941) in space group Pm-3m.", "This is the lowest state found from 13 collinear starts. The list's distances and energies, per Fe or Ni atom, are from rougher runs with fewer k-points, on the structure relaxed from parallel spins. With the two compared states relaxed and with the full k-points, the best other state of short period lies 80 meV per Fe or Ni atom higher. An order that turns over less often, as with two layers up and two down, lies closer to parallel spins, at +68 meV per Fe or Ni atom in the rougher runs, but isn't counted as the best other state. The list leaves out further states, from +109 up."]}}